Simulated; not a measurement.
{"formula": "KCr2F12", "space_group": "P-1", "property": "magnetic moments under pressure", "method": {"name": "r²SCAN+U+rVV10 (U = 1 eV on Cr), from cells of slightly less and more volume with the shape and atoms relaxed, at 0 K", "program": "dft", "known_error": "In our tests of r²SCAN on three strongly magnetic metals, the net moment's fall with pressure was within 12% of the measured one in two of them, but three times too small in YFe₂, and in 29 crystals whose d ln m/d ln V was 1 or more, another meta-GGA found no magnetic order in half, and typically differed by a factor of two in the rest."}, "notes": ["Its molecules, chains or layers are only weakly bound to one another, so the modulus, and any slope per GPa, is rough.", "The remaining notes are on the crystal's structure and ground state.", "r²SCAN+U+rVV10 can choose the wrong magnetic order, or give one to a crystal that really has none."], "caution": "The crystal's structure or ground state is in some doubt; see the notes after the results.", "structure": {"cell": {"a": 4.725, "b": 4.742, "c": 8.744, "alpha": 101.6, "beta": 91.94, "gamma": 97.87}, "sites": [["K", "1a", 0, 0, 0], ["Cr", "2i", 0.3924, 0.3118, 0.7228], ["F", "2i", 0.1243, 0.4624, 0.8377], ["F", "2i", 0.1763, 0.9745, 0.6912], ["F", "2i", 0.2412, 0.386, 0.5577], ["F", "2i", 0.3349, 0.8336, 0.3772], ["F", "2i", 0.3943, 0.3492, 0.2275], ["F", "2i", 0.4662, 0.7731, 0.1031]], "relaxed_in": "r²SCAN+U+rVV10 (U = 1 eV on Cr)", "starting_structure": "a guess, made by putting other elements into another crystal's structure, and relaxing or resizing it with learned potentials"}, "values": {"log_moment_slope_with_log_volume": -0.18, "hydrostatic_bulk_modulus_GPa": 20.7}, "ground_state": {"method": "r²SCAN+U+rVV10", "program": "dft", "energy_above_hull_meV_per_atom": 12, "magnetic_order": "ferromagnetic", "kind_of_order_is_decided_in_this_method": false}, "notes_on_the_results": {"notes": ["With 2% less and more volume (steps of 0.02 in ln V), and the shape and atoms relaxed, in the same magnetic order, the pressure changes by +0.45 and −0.38 GPa, which is a bulk modulus of 20.7 GPa. Each 1% of volume changes a by 0.30%, b by 0.33% and c by 0.36%, and the angles too.", "The integral of the spin density's size, which is 0.10 μB per atom, changes by +0.36% when squeezed and by −0.36% when stretched, so d ln m/d ln V is −0.18. The net moment doesn't change.", "The remaining notes are on the crystal's structure and ground state.", "The crystal's relaxation began in space group P1 with 15 atoms in the primitive cell, and ended within 0.03 Å of the higher symmetry of space group P-1.", "The magnetic order is undecided, since the lowest states are too close to rank with confidence.", "The ground state's Fermi level lies about 0.2 eV above a gap of about 1.4 eV, with 1 electron between them for every 15 atoms.", "The crystal comes out as a metal with its U, which suits insulators: a U favours moments, and an order of charges or orbitals that would open a gap can be missed."]}, "run_times": {"this_property": ["r²SCAN+U+rVV10 relaxation in a fixed cell, 11 runs (15 atoms, 528 k-points, spin-polarised): from 84 s (2 steps) to 9.9 min (5 steps) on 16 vCPUs, summing to 52 min."]}}